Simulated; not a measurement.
{"formula": "Ca2NiTe4O10Cl2", "space_group": "P-1", "property": "band gap and magnetic moments under pressure", "method": {"name": "r²SCAN+U (U = 2.4 eV on Ni), from cells of slightly less and more volume with the shape and atoms relaxed, at 0 K", "program": "dft", "known_error": "In our tests of r²SCAN on nine mostly stiff crystals without moments, the gap's dE/d ln V was on average 1.0 eV from the measured one and its dE/dP 7 meV per GPa, though a soft crystal's error per GPa can be many times that, and those tests say nothing of a magnet's slopes."}, "notes": ["The slopes leave out spin–orbit coupling, which can change them.", "The remaining notes are on the crystal's structure and ground state.", "In our tests on oxides of divalent Mn or Ni, the gap in r²SCAN with a U was mostly too narrow, by up to 1.8 eV.", "r²SCAN+U can choose the wrong magnetic order, or give one to a crystal that really has none."], "caution": "Some of these results are doubtful; see the notes after them.", "structure": {"cell": {"a": 5.497, "b": 7.191, "c": 8.737, "alpha": 70.41, "beta": 79.45, "gamma": 77.47}, "sites": [["Ca", "2i", 0.1688, 0.0995, 0.6052], ["Ni", "1a", 0, 0, 0], ["Te", "2i", 0.3903, 0.1811, 0.1095], ["Te", "2i", 0.3895, 0.5856, 0.6484], ["Cl", "2i", 0.1125, 0.6372, 0.1437], ["O", "2i", 0.1117, 0.0556, 0.1849], ["O", "2i", 0.1669, 0.7972, 0.5394], ["O", "2i", 0.3321, 0.3991, 0.5246], ["O", "2i", 0.3501, 0.0438, 0.8728], ["O", "2i", 0.4503, 0.1797, 0.3236]], "relaxed_in": "r²SCAN+U (U = 2.4 eV on Ni)", "starting_structure": "a calculated one from the Open Quantum Materials Database"}, "values": {"gap_slope_with_pressure_meV_per_GPa": -19.9, "gap_slope_with_log_volume_eV": 0.95, "least_direct_gap_slope_with_log_volume_eV": 0.1, "log_moment_slope_with_log_volume": -0.02, "hydrostatic_bulk_modulus_GPa": 47.5}, "ground_state": {"method": "r²SCAN+U", "program": "dft", "energy_above_hull_meV_per_atom": 0, "band_gap_eV": 3.47, "band_gap_with_spin_orbit_eV": 3.44, "magnetic_order": "ferromagnetic", "kind_of_order_is_decided_in_this_method": false}, "notes_on_the_results": {"notes": ["With 2% less and more volume (steps of 0.02 in ln V), and the shape and atoms relaxed, in the same magnetic order, the pressure changes by +1.01 and −0.89 GPa, which is a bulk modulus of 47.5 GPa. Each 1% of volume changes a by 0.16%, b by 0.31% and c by 0.39%, and the angles too.", "The r²SCAN+U gap changes by −21 meV when squeezed and by +17 meV when stretched, so dE/d ln V is 0.95 eV and dE/dP is −19.9 meV per GPa.", "The least direct gap changes by +1 meV when squeezed and by +5 meV when stretched, so its dE/d ln V is 0.10 eV and its dE/dP is −2.0 meV per GPa. The two sides differ, so that slope is rough.", "The integral of the spin density's size, which is 0.11 μB per atom, changes by +0.05% when squeezed and by −0.04% when stretched, so d ln m/d ln V is −0.02. The net moment doesn't change.", "A slope of under 1 eV in the volume is within the method's error, so even its sign is unsure.", "The remaining notes are on the crystal's structure and ground state.", "The magnetic order is undecided, since the lowest states are too close to rank with confidence.", "The gap depends on the order: in r²SCAN+U and on the same k-points, another state, with opposed spins and no net moment, has a gap that is 0.14 eV wider."]}, "run_times": {"this_property": ["r²SCAN+U relaxation in a fixed cell, 11 runs (19 atoms, 120 k-points, spin-polarised): from 49 s (4 steps) to 2.2 min (7 steps) on 16 vCPUs (AMD EPYC), summing to 18 min.", "r²SCAN+U single point with band energies, 3 runs (19 atoms, 120 k-points, spin-polarised): from 43 s (bands at 76 k-points) to 55 s (bands at 75 k-points) on 16 vCPUs (AMD EPYC), summing to 2.5 min.", "Together these used 5.4 vCPU-hours."]}}